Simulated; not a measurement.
{"formula": "BaMoO4", "space_group": "I4_1/a", "property": "point defect", "of": {"defect": "Nb on Mo's site"}, "method": {"name": "r²SCAN supercell at one k-point, searched from several starting structures in PBEsol, relaxed in VASP, given its energies by single points in our DFT code, corrected for its size, and set against HSE06's band edges", "program": "VASP 6.6.1 for the supercells' structures, with our DFT code for their energies, our DFT code for the band edges and the permittivity, and pydefect 0.10.1 for the correction", "known_error": "Twenty-four acceptors' levels were 0.26 eV from measured ones on average, and mostly too deep, and localised holes were up to 0.8 eV too deep; formation energies were 0.5 eV off for Schottky and Frenkel pairs, nearly all in halides, and a like calculation of neutral oxygen vacancies was 0.8 eV off. All those tests but the oxygen vacancies' had VASP's energies for the supercells, and not our DFT code's. The cells weren't relaxed again in our DFT code, which would usually change the energies only slightly. A capture's relaxation and emission peak are more sensitive to that."}, "notes": ["Charges from +3 to −1 were calculated, in a supercell of 60 atoms whose images lie 10.9 Å apart. There, at one mean-value k-point, away from Γ, VASP relaxed 17 defect structures with PBEsol, and then, with r²SCAN, the best at each charge that the defect held. A relaxation stops, often at its first step in the second functional, once it is predicted to gain under 4 meV more in the first or 8 meV in the second, and that gain is counted. One that runs out of steps may have up to 50 meV left. The size correction (after Kumagai and Oba) uses a static permittivity of 8.0 to 10.2 by axis.", "The remaining notes are on the crystal's structure and ground state.", "In a wide-gap oxide of Ti, V, Nb, Ta, Mo or W, the gap in r²SCAN is typically 0 to 15% below the measured edge of absorption, by our tests."], "caution": "Some of these results are doubtful; see the notes after them.", "values": {"host_band_gap_eV": 5.58, "stable_charges": [2, 1, 0, -1], "transition_levels": [{"charges": "+2/+1", "above_valence_band_eV": 0.98, "below_conduction_band_eV": 4.6}, {"charges": "+1/0", "above_valence_band_eV": null, "below_conduction_band_eV": null}, {"charges": "0/-1", "above_valence_band_eV": 1.8, "below_conduction_band_eV": 3.79, "kind": "hole localised at the defect"}], "formation_energy_with_fermi_level_at_valence_band_top_eV": {"+2": -0.34, "+1": null, "0": 1.93, "-1": 3.73}, "formation_energy_with_fermi_level_in_mid_gap_eV": 0.94, "growth_for_these_energies": {"favours_the_defect": "most", "chemical_potentials_from_elements_at_0_K_eV": {"Nb": -7.82, "Mo": -6.31}, "in_equilibrium_with": ["O₂ gas at 1000 K and 1 bar", "solid BaNb₂O₆ from the Materials Project", "solid Ba₅Nb₄O₁₅ from the Materials Project"]}, "unpaired_electrons": {"+2": 1, "+1": null, "0": 1, "-1": 0}, "capture_of_a_carrier": {"charge_before": 0, "captures": "electron", "zero_phonon_line_eV": 3.79, "relaxation_energy_eV": 1.01, "mean_phonon_energy_meV": 57, "huang_rhys_factor": 17.7, "classical_barrier_to_nonradiative_capture_eV": 1.9, "emission_peak_if_radiative_eV": 2.77, "emission_width_at_300_K_eV": 0.63}}, "structure": {"origin_choice": 2, "cell": {"a": 5.616, "c": 12.758}, "sites": [["Ba", "4a", 0, 0.25, 0.125], ["Mo", "4b", 0, 0.25, 0.625], ["O", "16f", 0.1208, 0.0177, 0.7025]], "relaxed_in": "r²SCAN", "starting_structure": "a measured one from the Crystallography Open Database"}, "ground_state": {"method": "r²SCAN", "program": "our DFT code", "energy_above_hull_meV_per_atom": 0, "magnetic_order": "none"}, "notes_on_the_results": {"notes": ["Aligned by the mean electrostatic potential, HSE06's valence-band top lies 0.71 eV below r²SCAN's, and its conduction-band bottom 0.38 eV above r²SCAN's, whose gap is 4.49 eV with the supercell's settings. Unless it is said below, a deep level stays put while those edges move, so its depth changes by that edge's shift.", "The formation energies and levels are from single points in our DFT code with r²SCAN, at the same k-point, on the structures that VASP relaxed: the perfect cell's and the defect's at charges of +3, +2, +1, 0 and −1, and also as the trapped hole distorts it. The elements' energies are our DFT code's too, as the chemical potentials are. The structures, the spins, the orbitals that decide which states count and the relaxation that follows a capture are VASP's. So are r²SCAN's own gap and band edges above, and the energy by which the perfect crystal traps a carrier, which therefore compares only roughly with the energies here.", "The level (+1/0) isn't settled, since if the localised hole comes out too deep, it comes out too near the valence band. At the level (0/−1) the hole is localised on a single O (one with 2 Ba and 1 Nb neighbours). Its energy is taken from the orbital that it empties, in the distorted cell with that orbital filled, since r²SCAN would spread it out, and moves with the valence-band top from r²SCAN to HSE06.", "At a charge of −1, it has 4 O at 1.87 Å, where Mo had 4 O at 1.77 Å. At a charge of +1, it has 5 O at 1.82 to 2.11 Å, where Mo had 4 O at 1.77 Å, and lies 0.6 Å off the site, and 2 O atoms have moved 0.7 to 0.9 Å off their sites. At a charge of +2, with one unpaired electron and 80% of the atoms' spin on two O, it has 5 O at 1.78 to 2.12 Å, where Mo had 4 O at 1.77 Å, and lies 0.9 Å off the site, and one O atom has moved 1.5 Å off its site. At a charge of 0 the defect has the localised hole. 71% of its orbital is on one O, with 13% on another O nearby. The first O's bond to Nb, of 1.87 Å, lengthens by 0.11 Å, and its 2 bonds to Ba, of 2.65 to 2.68 Å, lengthen by 0.13 Å.", "At a charge of 0 the defect can capture an electron from the conduction-band bottom, which frees 3.79 eV. The atoms then move, by 3.5 amu^½ Å in mass-weighted distance, and give 1.01 eV to phonons, so the emission peaks at 2.77 eV. Of that relaxation, 0.42 eV is the correction for the cell's size, mostly for the ions' polarisation beyond it. The motion and its forces are only those within the cell. By the forces that set off that motion, the phonons' mean energy is 57 meV, and so the Huang–Rhys factor is 18. That makes the band 0.57 eV wide at half its height in the cold, and 0.63 eV at 300 K. The two states' parabolas cross 1.9 eV up, which is the classical barrier to capture without light. Any error in HSE06's gap passes into these energies. Stiff modes rule the phonons' mean energy, so the Huang–Rhys factor is a lower bound. The electron is taken from its band's edge, though by this method it first traps itself in this crystal, by 0.88 eV, which would lower the zero-phonon line by as much. In our tests in GaN, this method's emission peaks were 0.15 to 0.9 eV too low.", "At a charge of +3 at least one starting structure didn't settle, or rearranged the whole cell, and is left out. Where Nb has a partly filled d or f shell, its levels are less sure, since r²SCAN misplaces such a shell.", "By this method a hole also traps itself in the perfect crystal, by 0.67 eV, so no more than the rest of its depth binds it to the defect.", "O₂ is taken as no richer than at 1000 K and 1 bar, and all else is at 0 K. With the Fermi level near enough to the valence-band top, or less than 1.86 eV below the conduction-band bottom, its energy is below zero, so it would form until it had pushed the Fermi level back.", "The charge 0 is stable by only 0.26 eV, which is within this method's error, so it may not be stable at all. This Nb has no valence electron left to give once the defect's charge is −1, so at +1 the further holes are on the host's atoms, some of which may have formed a new bond. Only the nearest neighbours are listed, so longer bonds may be left out. In such a compound of Mo, HSE06's gap may be too wide as well as too narrow, and the levels' depths err with it. The edges' error also passes into the formation energies of charged states, and of those with a shallow or localised carrier.", "With two or more holes, this defect may have a lower structure than the search found, since two O atoms can then bond, and not every pair was tried. So the values that this is likeliest to change aren't given, and the others are for the structures that were found.", "The remaining notes are on the crystal's structure and ground state.", "Learned potentials relaxed some other structures of this formula and put them higher, and DFT didn't calculate them, so one may still be lower."]}, "run_times": {"this_property": ["Our DFT code, r²SCAN single point, 8 runs: from 4 s (12 atoms, 4×4×4 k-mesh) to 44 s (60 atoms, 1 k-point, spin-polarised) on 4 vCPUs, summing to 3.2 min.", "Our DFT code, HSE06 single point with band energies (12 atoms, 32 k-points, bands at 1 k-point): 16 s on 16 vCPUs (AMD EPYC).", "Our DFT code, r²SCAN single point with band energies, 2 runs (12 atoms, 5×5×5 k-mesh): 7 s (bands at 4 k-points) and 16 s (bands at 15 k-points) on 4 vCPUs (Intel Xeon).", "Our DFT code, r²SCAN DFPT Γ-point phonons, permittivity and Born charges with their ground state (12 atoms, 4×4×4 k-mesh, 4×4×4 k-mesh for the density and further k-points of its own for the field's response): 12 s on 16 vCPUs (AMD EPYC).", "pydefect, finite-size charge corrections, 24 runs: 1 to 3 s each on 4 vCPUs, summing to 53 s.", "Its runs, timed or not, include those on the perfect crystal, and any on an element, but not those behind its hull of competing phases."]}}